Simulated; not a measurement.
{"formula": "RhIrPd", "space_group": "P-3m1", "property": "plasma frequency and Fermi velocity", "method": {"name": "r²SCAN", "program": "The DFT code and BoltzTraP2 26.3.1", "known_error": "In our tests on 28 metals, its plasma frequencies missed the measured ones by 13% in the median and were mostly too high, most of all in the magnets Fe and FeSn, at 1.7 and 2.6 times the measured."}, "notes": ["BoltzTraP2 interpolated the bands from 1661 irreducible k-points. The sums over the Fermi surface are at 300 K, without spin–orbit coupling. The plasma frequency is Drude's, unscreened. All electrons are taken to have one mean free path λ, which isn't calculated. Correlations that make electrons heavier are left out."], "structure": {"cell": {"a": 2.719, "c": 13.355}, "sites": [["Rh", "2c", 0, 0, 0.2448], ["Ir", "2d", "1/3", "2/3", 0.0823], ["Pd", "2d", "1/3", "2/3", 0.5864]], "relaxed_in": "r²SCAN", "starting_structure": "a calculated one from the Alexandria database"}, "values": {"plasma_frequency_eV": 7.0, "rms_fermi_velocity_1e5_m_per_s": 4.33, "resistivity_times_mean_free_path_1e-16_ohm_m2": 5.13, "lowest_plasma_frequency_eV": 5.16, "highest_plasma_frequency_eV": 7.76, "resistivity_times_mean_free_path_along_best_axis_1e-16_ohm_m2": 4.26, "resistivity_times_mean_free_path_along_worst_axis_1e-16_ohm_m2": 8.66}, "ground_state": {"method": "r²SCAN", "program": "dft", "energy_above_hull_meV_per_atom": 29, "magnetic_order": "none"}, "notes_on_the_results": {"notes": ["The plasma frequency is 7.76 eV in the ab plane and 5.16 along c, with a root mean square of 7.00. On their own k-mesh, these sums have 1.43 states per eV and atom at the Fermi level.", "The resistivity times λ is 4.26 × 10⁻¹⁶ Ω m² in the ab plane and 8.66 along c, with a harmonic mean of 5.13."]}, "run_times": {"this_property": ["r²SCAN single point with band energies, 5 runs (6 atoms, 588 k-points): from 13 s (bands at 231 k-points) to 25 s (bands at 320 k-points) on 4 vCPUs (AMD EPYC), summing to 1.7 min.", "r²SCAN single point with band energies, 3 runs (6 atoms, 588 k-points): from 9 s (bands at 744 k-points) to 12 s (bands at 831 k-points) on 16 vCPUs (AMD EPYC), summing to 30 s.", "BoltzTraP2, band interpolation and Boltzmann transport, 4 runs (6 atoms): from 19 s (13 bands, 101 irreducible k-points) to 56 s (14 bands, 1,661 irreducible k-points) on 4 vCPUs (AMD EPYC), summing to 2.1 min.", "Together these used 23 vCPU-minutes."]}}